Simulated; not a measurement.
{"formula": "Pt5Zn2Ge", "space_group": "Pbam", "property": "plasma frequency and Fermi velocity", "method": {"name": "r²SCAN", "program": "The DFT code and BoltzTraP2 26.3.1", "known_error": "In our tests on 28 metals, its plasma frequencies missed the measured ones by 13% in the median and were mostly too high, most of all in the magnets Fe and FeSn, at 1.7 and 2.6 times the measured."}, "notes": ["BoltzTraP2 interpolated the bands from 1035 irreducible k-points. The sums over the Fermi surface are at 300 K, without spin–orbit coupling. The plasma frequency is Drude's, unscreened. All electrons are taken to have one mean free path λ, which isn't calculated. Correlations that make electrons heavier are left out."], "values": {"plasma_frequency_eV": 3.11, "rms_fermi_velocity_1e5_m_per_s": 5.98, "resistivity_times_mean_free_path_1e-16_ohm_m2": 31.7, "lowest_plasma_frequency_eV": 2.7, "highest_plasma_frequency_eV": 3.69, "resistivity_times_mean_free_path_along_best_axis_1e-16_ohm_m2": 24.2, "resistivity_times_mean_free_path_along_worst_axis_1e-16_ohm_m2": 40.4}, "structure": {"cell": {"a": 5.519, "b": 10.621, "c": 4.004}, "sites": [["Pt", "2a", 0, 0, 0], ["Pt", "4g", 0.0717, 0.2645, 0], ["Pt", "4h", 0.1959, 0.6049, 0.5], ["Zn", "4h", 0.1658, 0.8556, 0.5], ["Ge", "2c", 0, 0.5, 0]], "relaxed_in": "r²SCAN", "starting_structure": "a calculated one from the Alexandria database"}, "ground_state": {"method": "r²SCAN", "program": "dft", "energy_above_hull_meV_per_atom": 0, "magnetic_order": "none"}, "notes_on_the_results": {"notes": ["The plasma frequency is 3.69 eV along b, 2.87 along a and 2.70 along c, with a root mean square of 3.11. On their own k-mesh, these sums have 0.15 states per eV and atom at the Fermi level.", "The resistivity times λ is 24.2 × 10⁻¹⁶ Ω m² along b, 35.3 along a and 40.4 along c, with a harmonic mean of 31.7."]}, "run_times": {"this_property": ["r²SCAN single point with band energies, 8 runs (16 atoms, 192 k-points): from 13 s (bands at 64 k-points) to 38 s (bands at 320 k-points) on 16 vCPUs, summing to 3.7 min.", "BoltzTraP2, band interpolation and Boltzmann transport, 4 runs (16 atoms): from 2 s (7 bands, 64 irreducible k-points) to 8 s (8 bands, 1,035 irreducible k-points) on 4 vCPUs (AMD EPYC), summing to 18 s.", "Together these used 60 vCPU-minutes."]}}